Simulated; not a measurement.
{"subject": "A step of wet etching: the Si–O bond of SiF₃–OSiH₃, attacked in water by HF₂⁻, with 1 further water molecule", "context": "The cluster is a free molecule that stands for one site of SiO₂, with no lattice to hold it. The etchant is met in buffered and dilute HF. Clusters and etchants are crossed systematically, so this needn't be a workable etch, and one step's rate isn't a film's etch rate.", "cluster_smiles": "F[Si:1](F)(F)[O:2][SiH3]", "etchant_smiles": "[F-:3].F", "numbered_atoms": "1 is the centre, 2 leaves it, and 3 or an atom like it attacks. Protons on N, O, S and halogens are free to move, so the names are of the starting forms.", "total_charge": -1, "method": {"search": "A learned potential (OrbMol-v2), with a correction for the solvent that we fitted to DFT, searched at random for the complexes, intermediates and saddles, with protons passing directly or by way of the other molecules. It kept only paths on which the named etchant breaks the named bond, though a water may bind the centre too, and which leave the cluster's other bonds whole. So an attack by another of the molecules, on another bond or on a capping group may be faster. Most of that search ran on a quicker network that we taught to copy the potential, which then refined the lowest. All structures are closed shells, so no path by way of radicals, or of the solid's own electrons and holes, was searched.", "structures_and_vibrations": "B3LYP-D4 in PySCF, in a C-PCM continuum of water with SMD's radii (but at least 2 Å for metals), then converged the lowest candidates, followed each saddle downhill to both its ends by relaxations in short steps, and gave the vibrations, by differences of its forces. Its basis is def2-SVP on H to F, and def2-TZVP on heavier atoms without the main groups' f functions, with diffuse functions on N, chalcogens and halogens. Every structure, vibration and energy here is from DFT or beyond. ", "energies": "Final energies are single points by PySCF, in the def2-TZVPD basis with density fitting, in SMD's continuum of water at 25 °C, with SMD18's radii for Br and I and at least 2 Å for each metal. Elements past Kr have def2's scalar-relativistic core potentials, and there is no other relativity, no spin–orbit coupling and no counterpoise correction. The second continuum is C-PCM, with 1.2 times the van der Waals radii (1.32 Å for H, and at least 2.4 Å for metals) and no surface tensions. The values in a vacuum are on the same structures. There most ions with two or more negative charges don't bind their last electrons, which only the basis holds in. CCSD(T) is a composite estimate of its basis limit in a vacuum, with ωB97M-V's solvation energy added: Hartree–Fock in quadruple zeta, MP2's correlation extrapolated from triple and quadruple zeta (both by PySCF), and Psi4's DLPNO-CCSD(T) less its local MP2 in triple zeta, with its normal cut-offs, but for a tight one on pairs and looser ones on triples. The bases are jun-cc-pV(n+d)Z for H, B to F and Al to Cl, cc-pwCVnZ for the d block, and aug-cc-pwCVnZ less its highest diffuse shell for the heavier p block, with core potentials from Cu on. The d block's outer cores and the heavier p block's d shells are correlated, and other cores are frozen. On 14 small reactions of ours, the local approximation was 0.014 eV (0.6% of their mean size) from canonical CCSD(T) on average, and at most 0.04 eV (3%), and bound every complex a little too weakly.", "charges_and_bond_orders": "Charges, Wiberg's bond orders (both in intrinsic atomic orbitals) and frontier levels are ωB97M-V's in SMD. Atoms are numbered by their lines in that point's own structure, and angles are in degrees.", "free_energies": "A free energy adds to each method's energy the zero-point and thermal terms of a rigid rotor and harmonic oscillator, with Grimme's free-rotor entropy for soft modes, at 1 mol/L. Each state is the lowest arrangement that was found for it, with no symmetry number or entropy of conformers, so values are for one bond. Changes of conformer and of hydrogen bonds, the moves of protons away from an intermediate's centre or within the reactants' and products' complexes, and a metal's uptake of water are all taken to be fast.", "barriers_and_rates": "The barrier is the largest rise in free energy along the path, from the separate reactants, their complex, or any intermediate that is reached before that rise's top. B3LYP-D4, with estimated thermal terms, judges which minima off the path are so reached. But where such a minimum seemed deep enough to raise the barrier, and its way in lay within about 30 kJ/mol of that top, ωB97M-V at 25 °C settles it for all methods. Every method's barrier is along the path that is lowest by ωB97M-V, which needn't be its own lowest. Rates are Eyring's, with no tunnelling or recrossing. The continuum is that of pure water at 25 °C at every temperature, which is a rough stand-in for a hot or concentrated bath, and its own entropy is counted in the energy. Bringing molecules together costs a gas's entropy here, so a barrier from the separate reactants probably grows too fast with temperature, by roughly 15 kJ/mol in 100 K, and these rates give no reliable activation energy."}, "known_errors": "These calculations missed their check against measurements, in every method. On 31 measured rates of molecules in water, ωB97M-V's barriers are 13 kJ/mol (17%) off on average, which is over a hundredfold in rate. It orders 49 of 53 clearly different pairs of molecules' rates rightly, but its differences are about as far off as the measured ones are large. Against 19 etch rates of Si, Ge and their compounds, each taken as one site's barrier, it's 27 kJ/mol (30%) off, and orders only 16 of 21 clear pairs rightly, so it doesn't predict selectivities. Its 22 activation energies are 30 kJ/mol (51%) too low on average. No molecule tested an oxidation, fluoride's attack on Si, or any bond of Si or Ge but Si–O, and nothing tested HfO₂, ZrO₂, a low-k film or any III–V compound but AlN. For Si–O bonds, ωB97M-V's barriers are 13 kJ/mol (19%) too high on average for four methylsiloxanes with H₃O⁺ and OH⁻, but 30 (30%) too low against six etch rates of silica. The continuum alone hydrates a small ion too weakly, so with few waters the separate reactants lie too high, by tens of kJ/mol where there are none, and the levels above them are too low. The barrier can still be much higher, with so little water to carry a proton or hydrate the group that leaves. In our own tests, three new searches in place of the one, with an earlier and less thorough way of following them up, moved 102 barriers by 4 kJ/mol (6%) on average, 13 of them by over 10, and by at most 26. Converging and vibrating the structures again in a triple-zeta basis on every atom moved 21 smaller cases' barriers by 1.2 kJ/mol (1.4%) on average, and by at most 4. The forces leave out the grid's response. Adding it, on a finer grid, moved 34 structures' free energies by 0.3 kJ/mol on average (0.4% of a typical barrier), and by at most 3.", "separate_reactants": {"about": "The zero of every level is the cluster alone at 1 mol/L, and the etchant together with its waters at 1 mol/L, each in the continuum.", "cluster": {"centre": "Si2", "centre's_charge": 2.16, "centre's_neighbours": [{"atoms": "Si2–O5", "group": "O(Si), which leaves", "length_ang": 1.569, "bond_order": 0.81, "charge": -1.02, "hydrogen_bonds_accepted": 0}, {"atoms": "Si2–F1", "group": "F", "length_ang": 1.585, "bond_order": 0.66, "charge": -0.57, "hydrogen_bonds_accepted": 0, "angle_from_the_leaving_atom": 112}, {"atoms": "Si2–F3", "group": "F", "length_ang": 1.586, "bond_order": 0.66, "charge": -0.57, "hydrogen_bonds_accepted": 0, "angle_from_the_leaving_atom": 112}, {"atoms": "Si2–F4", "group": "F", "length_ang": 1.586, "bond_order": 0.66, "charge": -0.57, "hydrogen_bonds_accepted": 0, "angle_from_the_leaving_atom": 112}], "highest_filled_eV": -11.712, "lowest_empty_eV": 0.612}, "etchant_with_its_waters": {"molecules": "HF₂⁻ + H₂O", "highest_filled_eV": -11.22, "imaginary_modes_counted_as_real_per_cm": ["16i"]}}, "mechanism": "associative: the centre takes a new group, and the bond breaks afterwards", "lowest_path_found": [{"point": "held point 1", "what": "No lower saddle was found for this part, in which Si2–F7 forms and H13 moves from F7 to F8. In its place this is the structure relaxed with Si2–F7 held apart, from which DFT falls to the bonded side when it's let go.", "force_left_on_that_bond_eV_per_ang": 0.1, "free_energy_at_25_C_kJ_per_mol": {"ωB97M-V": 27.3, "PBE0-D3(BJ)": 31.2, "r²SCAN-D4": 24.3, "LC-ωPBE-D3(BJ)": 31.9, "CCSD(T)": 30.6, "ωB97M-V in C-PCM": 32.2}, "energy_without_thermal_terms_by_ωB97M-V_kJ_per_mol": -24.9, "centre": "Si2", "centre's_charge": 2.14, "centre's_neighbours": [{"atoms": "Si2–O5", "group": "O(Si), which leaves", "length_ang": 1.574, "bond_order": 0.81, "charge": -1.02, "hydrogen_bonds_accepted": 0}, {"atoms": "Si2–F1", "group": "F", "length_ang": 1.586, "bond_order": 0.66, "charge": -0.57, "hydrogen_bonds_accepted": 0, "angle_from_the_leaving_atom": 113}, {"atoms": "Si2–F3", "group": "F", "length_ang": 1.588, "bond_order": 0.66, "charge": -0.57, "hydrogen_bonds_accepted": 0, "angle_from_the_leaving_atom": 110}, {"atoms": "Si2–F4", "group": "F", "length_ang": 1.585, "bond_order": 0.66, "charge": -0.56, "hydrogen_bonds_accepted": 0, "angle_from_the_leaving_atom": 114}, {"atoms": "Si2–F7", "group": "FH", "length_ang": 3.277, "bond_order": 0, "charge": -0.63, "hydrogen_bonds_accepted": 0, "angle_from_the_leaving_atom": 69}]}, {"point": "intermediate 1", "what": "an adduct", "molecules": "Si₂H₃OF₄⁻ + HF + H₂O", "free_energy_at_25_C_kJ_per_mol": {"ωB97M-V": -23.9, "PBE0-D3(BJ)": -17.4, "r²SCAN-D4": -24.6, "LC-ωPBE-D3(BJ)": -17.5, "CCSD(T)": -21.0, "ωB97M-V in C-PCM": -24.0}, "energy_without_thermal_terms_by_ωB97M-V_kJ_per_mol": -85.2, "centre": "Si2", "centre's_charge": 2.05, "centre's_neighbours": [{"atoms": "Si2–O5", "group": "O(Si), which leaves", "length_ang": 1.667, "bond_order": 0.66, "charge": -1.01, "hydrogen_bonds_accepted": 1}, {"atoms": "Si2–F1", "group": "F", "length_ang": 1.636, "bond_order": 0.6, "charge": -0.6, "hydrogen_bonds_accepted": 0, "angle_from_the_leaving_atom": 120}, {"atoms": "Si2–F3", "group": "F", "length_ang": 1.699, "bond_order": 0.51, "charge": -0.64, "hydrogen_bonds_accepted": 0, "angle_from_the_leaving_atom": 91}, {"atoms": "Si2–F4", "group": "F", "length_ang": 1.636, "bond_order": 0.6, "charge": -0.6, "hydrogen_bonds_accepted": 0, "angle_from_the_leaving_atom": 121}, {"atoms": "Si2–F7", "group": "F", "length_ang": 1.685, "bond_order": 0.53, "charge": -0.64, "hydrogen_bonds_accepted": 0, "angle_from_the_leaving_atom": 91}], "imaginary_modes_counted_as_real_per_cm": ["12i"]}, {"point": "saddle 1", "what": "Between the two ends of its descents, Si2–O9 forms.", "unstable_mode_per_cm": "86i", "that_mode_mostly_changes": ["Si2–O9"], "free_energy_at_25_C_kJ_per_mol": {"ωB97M-V": -4.0, "PBE0-D3(BJ)": 8.8, "r²SCAN-D4": -2.4, "LC-ωPBE-D3(BJ)": 6.3, "CCSD(T)": -0.1, "ωB97M-V in C-PCM": -2.0}, "energy_without_thermal_terms_by_ωB97M-V_kJ_per_mol": -63.7, "centre": "Si2", "centre's_charge": 2.04, "centre's_neighbours": [{"atoms": "Si2–O5", "group": "O(Si), which leaves", "length_ang": 1.699, "bond_order": 0.61, "charge": -0.98, "hydrogen_bonds_accepted": 1}, {"atoms": "Si2–F1", "group": "F", "length_ang": 1.63, "bond_order": 0.59, "charge": -0.61, "hydrogen_bonds_accepted": 0, "angle_from_the_leaving_atom": 110}, {"atoms": "Si2–F3", "group": "F", "length_ang": 1.646, "bond_order": 0.59, "charge": -0.6, "hydrogen_bonds_accepted": 0, "angle_from_the_leaving_atom": 143}, {"atoms": "Si2–F4", "group": "F", "length_ang": 1.672, "bond_order": 0.54, "charge": -0.63, "hydrogen_bonds_accepted": 0, "angle_from_the_leaving_atom": 89}, {"atoms": "Si2–F7", "group": "F", "length_ang": 1.692, "bond_order": 0.52, "charge": -0.62, "hydrogen_bonds_accepted": 0, "angle_from_the_leaving_atom": 89}, {"atoms": "Si2–O9", "group": "OH₂", "length_ang": 3.008, "bond_order": 0.05, "charge": -0.79, "hydrogen_bonds_accepted": 0, "angle_from_the_leaving_atom": 72}]}, {"point": "intermediate 2", "what": "an adduct", "molecules": "Si₂H₅O₂F₄⁻ + HF", "free_energy_at_25_C_kJ_per_mol": {"ωB97M-V": -15.1, "PBE0-D3(BJ)": 0.5, "r²SCAN-D4": -13.7, "LC-ωPBE-D3(BJ)": -5.1, "CCSD(T)": -6.6, "ωB97M-V in C-PCM": -11.3}, "energy_without_thermal_terms_by_ωB97M-V_kJ_per_mol": -84.5, "centre": "Si2", "centre's_charge": 1.98, "centre's_neighbours": [{"atoms": "Si2–O5", "group": "O(Si), which leaves", "length_ang": 1.736, "bond_order": 0.55, "charge": -0.97, "hydrogen_bonds_accepted": 1}, {"atoms": "Si2–F1", "group": "F", "length_ang": 1.685, "bond_order": 0.52, "charge": -0.64, "hydrogen_bonds_accepted": 0, "angle_from_the_leaving_atom": 96}, {"atoms": "Si2–F3", "group": "F", "length_ang": 1.677, "bond_order": 0.53, "charge": -0.64, "hydrogen_bonds_accepted": 0, "angle_from_the_leaving_atom": 93}, {"atoms": "Si2–F4", "group": "F", "length_ang": 1.696, "bond_order": 0.51, "charge": -0.64, "hydrogen_bonds_accepted": 0, "angle_from_the_leaving_atom": 93}, {"atoms": "Si2–F7", "group": "F", "length_ang": 1.684, "bond_order": 0.52, "charge": -0.64, "hydrogen_bonds_accepted": 0, "angle_from_the_leaving_atom": 96}, {"atoms": "Si2–O9", "group": "OH₂", "length_ang": 2.0, "bond_order": 0.33, "charge": -0.67, "hydrogen_bonds_accepted": 0, "angle_from_the_leaving_atom": 180}]}, {"point": "saddle 2", "what": "Between the two ends of its descents, Si2–O5 breaks, H13 moves from F8 to O5 and H15 moves from O9 to F8.", "unstable_mode_per_cm": "67i", "that_mode_mostly_changes": ["Si2–O5"], "free_energy_at_25_C_kJ_per_mol": {"ωB97M-V": 3.9, "PBE0-D3(BJ)": 15.2, "r²SCAN-D4": 1.7, "LC-ωPBE-D3(BJ)": 14.8, "CCSD(T)": 10.6, "ωB97M-V in C-PCM": 5.1}, "energy_without_thermal_terms_by_ωB97M-V_kJ_per_mol": -63.3, "centre": "Si2", "centre's_charge": 2.04, "centre's_neighbours": [{"atoms": "Si2–O5", "group": "OH(Si), which leaves", "length_ang": 2.824, "bond_order": 0.07, "charge": -0.89, "hydrogen_bonds_accepted": 0}, {"atoms": "Si2–F1", "group": "F", "length_ang": 1.668, "bond_order": 0.54, "charge": -0.63, "hydrogen_bonds_accepted": 0, "angle_from_the_leaving_atom": 81}, {"atoms": "Si2–F3", "group": "F", "length_ang": 1.653, "bond_order": 0.57, "charge": -0.6, "hydrogen_bonds_accepted": 0, "angle_from_the_leaving_atom": 74}, {"atoms": "Si2–F4", "group": "F", "length_ang": 1.679, "bond_order": 0.54, "charge": -0.64, "hydrogen_bonds_accepted": 0, "angle_from_the_leaving_atom": 86}, {"atoms": "Si2–F7", "group": "F", "length_ang": 1.631, "bond_order": 0.59, "charge": -0.61, "hydrogen_bonds_accepted": 0, "angle_from_the_leaving_atom": 177}, {"atoms": "Si2–O9", "group": "OH", "length_ang": 1.716, "bond_order": 0.61, "charge": -0.84, "hydrogen_bonds_accepted": 1, "angle_from_the_leaving_atom": 76}], "other_changing_bonds": [{"atoms": "F8–H15", "length_ang": 1.009, "bond_order": 0.56}, {"atoms": "O9–H15", "length_ang": 1.423, "bond_order": 0.24}]}, {"point": "the products' complex", "molecules": "SiH₂OF₅⁻ + SiH₄O", "free_energy_at_25_C_kJ_per_mol": {"ωB97M-V": -38.1, "PBE0-D3(BJ)": -21.4, "r²SCAN-D4": -35.9, "LC-ωPBE-D3(BJ)": -26.6, "CCSD(T)": -31.3, "ωB97M-V in C-PCM": -31.6}, "energy_without_thermal_terms_by_ωB97M-V_kJ_per_mol": -109.4, "centre": "Si2", "centre's_charge": 2.02, "centre's_neighbours": [{"atoms": "Si2–O5", "group": "OH(Si), which leaves", "length_ang": 3.825, "bond_order": 0, "charge": -0.87, "hydrogen_bonds_accepted": 1}, {"atoms": "Si2–F1", "group": "F", "length_ang": 1.693, "bond_order": 0.51, "charge": -0.65, "hydrogen_bonds_accepted": 0}, {"atoms": "Si2–F3", "group": "F", "length_ang": 1.676, "bond_order": 0.54, "charge": -0.64, "hydrogen_bonds_accepted": 0}, {"atoms": "Si2–F4", "group": "F", "length_ang": 1.694, "bond_order": 0.51, "charge": -0.64, "hydrogen_bonds_accepted": 0}, {"atoms": "Si2–F7", "group": "F", "length_ang": 1.689, "bond_order": 0.52, "charge": -0.65, "hydrogen_bonds_accepted": 0}, {"atoms": "Si2–F8", "group": "F", "length_ang": 1.686, "bond_order": 0.51, "charge": -0.65, "hydrogen_bonds_accepted": 0}, {"atoms": "Si2–O9", "group": "OH₂", "length_ang": 1.943, "bond_order": 0.36, "charge": -0.69, "hydrogen_bonds_accepted": 0}]}], "barrier": {"at_25_C_kJ_per_mol": {"ωB97M-V": 27.8, "PBE0-D3(BJ)": 32.6, "r²SCAN-D4": 26.2, "LC-ωPBE-D3(BJ)": 32.3, "CCSD(T)": 31.6, "ωB97M-V in C-PCM": 32.2}, "range_over_the_methods_kJ_per_mol": 6.4, "that_range_as_percent_of_ωB97M-V's_barrier": 23, "by_ωB97M-V_it_runs": "from intermediate 1 to saddle 2", "its_parts_by_ωB97M-V_kJ_per_mol": {"energy_in_a_vacuum": 36.1, "the_continuum": -14.1, "zero_point_energy": 0.0, "thermal_enthalpy": -3.6, "minus_T_times_entropy": 9.5}, "the_same_rise_by_the_structures'_B3LYP-D4_kJ_per_mol": 38.4}, "rates": [{"celsius": 25, "barrier_by_ωB97M-V_kJ_per_mol": 27.8, "log10_of_the_rate_per_second_with_1_mol_per_L_of_etchant": {"ωB97M-V": 7.9, "PBE0-D3(BJ)": 7.1, "r²SCAN-D4": 8.2, "LC-ωPBE-D3(BJ)": 7.1, "CCSD(T)": 7.3, "ωB97M-V in C-PCM": 7.2}}, {"celsius": 80, "barrier_by_ωB97M-V_kJ_per_mol": 36.4, "log10_of_the_rate_per_second_with_1_mol_per_L_of_etchant": {"ωB97M-V": 7.5, "PBE0-D3(BJ)": 6.9, "r²SCAN-D4": 7.9, "LC-ωPBE-D3(BJ)": 6.8, "CCSD(T)": 7.0, "ωB97M-V in C-PCM": 6.7}}], "no_reactants'_complex": "By ωB97M-V at 25 °C, the lowest that was found lies above both the separate reactants and a saddle or held point that leads on from it, so it's left out, and the path starts from the separate reactants.", "another_path": {"mechanism": "associative: the centre takes a new group, and the bond breaks afterwards", "points": ["held point 1", "intermediate 1", {"point": "saddle 3", "what": "Between the two ends of its descents, Si2–F7 forms and H13 moves from F7 to O9.", "unstable_mode_per_cm": "163i", "that_mode_mostly_changes": ["O9–H13", "Si2–F7", "F7–H13"], "free_energy_at_25_C_kJ_per_mol": {"ωB97M-V": -3.9, "PBE0-D3(BJ)": 11.4, "r²SCAN-D4": -8.2, "LC-ωPBE-D3(BJ)": 7.6, "CCSD(T)": 9.3, "ωB97M-V in C-PCM": 7.6}, "energy_without_thermal_terms_by_ωB97M-V_kJ_per_mol": -65.7, "note": "By ωB97M-V, with the thermal terms, it lies under a neighbouring minimum, and so is no barrier from that side.", "centre": "Si2", "centre's_charge": 1.99, "centre's_neighbours": [{"atoms": "Si2–O5", "group": "O(Si), which leaves", "length_ang": 1.696, "bond_order": 0.61, "charge": -1.04, "hydrogen_bonds_accepted": 0}, {"atoms": "Si2–F1", "group": "F", "length_ang": 1.699, "bond_order": 0.51, "charge": -0.64, "hydrogen_bonds_accepted": 0, "angle_from_the_leaving_atom": 97}, {"atoms": "Si2–F3", "group": "F", "length_ang": 1.682, "bond_order": 0.53, "charge": -0.65, "hydrogen_bonds_accepted": 0, "angle_from_the_leaving_atom": 97}, {"atoms": "Si2–F4", "group": "F", "length_ang": 1.682, "bond_order": 0.53, "charge": -0.65, "hydrogen_bonds_accepted": 0, "angle_from_the_leaving_atom": 95}, {"atoms": "Si2–F7", "group": "FH", "length_ang": 2.027, "bond_order": 0.28, "charge": -0.52, "hydrogen_bonds_accepted": 0, "angle_from_the_leaving_atom": 180}, {"atoms": "Si2–F8", "group": "F", "length_ang": 1.692, "bond_order": 0.51, "charge": -0.64, "hydrogen_bonds_accepted": 0, "angle_from_the_leaving_atom": 96}], "other_changing_bonds": [{"atoms": "F7–H13", "length_ang": 1.129, "bond_order": 0.41}, {"atoms": "O9–H13", "length_ang": 1.22, "bond_order": 0.4}], "other_imaginary_modes_counted_as_real_per_cm": ["9i"]}, {"point": "intermediate 3", "what": "an adduct", "molecules": "Si₂H₃OF₅²⁻ + H₃O⁺", "free_energy_at_25_C_kJ_per_mol": {"ωB97M-V": 5.3, "PBE0-D3(BJ)": 21.2, "r²SCAN-D4": 2.7, "LC-ωPBE-D3(BJ)": 15.3, "CCSD(T)": 20.2, "ωB97M-V in C-PCM": 25.2}, "energy_without_thermal_terms_by_ωB97M-V_kJ_per_mol": -65.1, "centre": "Si2", "centre's_charge": 1.98, "centre's_neighbours": [{"atoms": "Si2–O5", "group": "O(Si), which leaves", "length_ang": 1.733, "bond_order": 0.57, "charge": -1.05, "hydrogen_bonds_accepted": 0}, {"atoms": "Si2–F1", "group": "F", "length_ang": 1.696, "bond_order": 0.51, "charge": -0.66, "hydrogen_bonds_accepted": 0, "angle_from_the_leaving_atom": 90}, {"atoms": "Si2–F3", "group": "F", "length_ang": 1.701, "bond_order": 0.52, "charge": -0.65, "hydrogen_bonds_accepted": 0, "angle_from_the_leaving_atom": 174}, {"atoms": "Si2–F4", "group": "F", "length_ang": 1.691, "bond_order": 0.52, "charge": -0.65, "hydrogen_bonds_accepted": 0, "angle_from_the_leaving_atom": 94}, {"atoms": "Si2–F7", "group": "F", "length_ang": 1.709, "bond_order": 0.49, "charge": -0.65, "hydrogen_bonds_accepted": 0, "angle_from_the_leaving_atom": 91}, {"atoms": "Si2–F8", "group": "F", "length_ang": 1.853, "bond_order": 0.36, "charge": -0.55, "hydrogen_bonds_accepted": 1, "angle_from_the_leaving_atom": 89}]}, {"point": "saddle 4", "what": "Between the two ends of its descents, H14 moves from O9 to O5.", "unstable_mode_per_cm": "67i", "that_mode_mostly_changes": ["O5–H14"], "free_energy_at_25_C_kJ_per_mol": {"ωB97M-V": 6.0, "PBE0-D3(BJ)": 22.1, "r²SCAN-D4": 3.0, "LC-ωPBE-D3(BJ)": 16.2, "CCSD(T)": 20.4, "ωB97M-V in C-PCM": 23.8}, "energy_without_thermal_terms_by_ωB97M-V_kJ_per_mol": -65.4, "centre": "Si2", "centre's_charge": 1.98, "centre's_neighbours": [{"atoms": "Si2–O5", "group": "O(Si), which leaves", "length_ang": 1.737, "bond_order": 0.56, "charge": -1.05, "hydrogen_bonds_accepted": 0}, {"atoms": "Si2–F1", "group": "F", "length_ang": 1.696, "bond_order": 0.51, "charge": -0.66, "hydrogen_bonds_accepted": 0, "angle_from_the_leaving_atom": 90}, {"atoms": "Si2–F3", "group": "F", "length_ang": 1.7, "bond_order": 0.52, "charge": -0.65, "hydrogen_bonds_accepted": 0, "angle_from_the_leaving_atom": 174}, {"atoms": "Si2–F4", "group": "F", "length_ang": 1.69, "bond_order": 0.52, "charge": -0.65, "hydrogen_bonds_accepted": 0, "angle_from_the_leaving_atom": 94}, {"atoms": "Si2–F7", "group": "F", "length_ang": 1.707, "bond_order": 0.49, "charge": -0.64, "hydrogen_bonds_accepted": 0, "angle_from_the_leaving_atom": 91}, {"atoms": "Si2–F8", "group": "F", "length_ang": 1.852, "bond_order": 0.36, "charge": -0.55, "hydrogen_bonds_accepted": 1, "angle_from_the_leaving_atom": 88}], "other_changing_bonds": [{"atoms": "O5–H14", "length_ang": 2.574, "bond_order": 0}]}, {"point": "intermediate 4", "what": "an adduct", "molecules": "Si₂H₄OF₅⁻ + H₂O", "free_energy_at_25_C_kJ_per_mol": {"ωB97M-V": -43.3, "PBE0-D3(BJ)": -26.4, "r²SCAN-D4": -41.6, "LC-ωPBE-D3(BJ)": -32.6, "CCSD(T)": -35.3, "ωB97M-V in C-PCM": -37.4}, "energy_without_thermal_terms_by_ωB97M-V_kJ_per_mol": -110.7, "centre": "Si2", "centre's_charge": 2.01, "centre's_neighbours": [{"atoms": "Si2–O5", "group": "OH(Si), which leaves", "length_ang": 1.922, "bond_order": 0.36, "charge": -0.83, "hydrogen_bonds_accepted": 0}, {"atoms": "Si2–F1", "group": "F", "length_ang": 1.685, "bond_order": 0.52, "charge": -0.65, "hydrogen_bonds_accepted": 0, "angle_from_the_leaving_atom": 87}, {"atoms": "Si2–F3", "group": "F", "length_ang": 1.677, "bond_order": 0.54, "charge": -0.64, "hydrogen_bonds_accepted": 0, "angle_from_the_leaving_atom": 179}, {"atoms": "Si2–F4", "group": "F", "length_ang": 1.692, "bond_order": 0.51, "charge": -0.65, "hydrogen_bonds_accepted": 0, "angle_from_the_leaving_atom": 88}, {"atoms": "Si2–F7", "group": "F", "length_ang": 1.698, "bond_order": 0.49, "charge": -0.63, "hydrogen_bonds_accepted": 0, "angle_from_the_leaving_atom": 85}, {"atoms": "Si2–F8", "group": "F", "length_ang": 1.692, "bond_order": 0.51, "charge": -0.65, "hydrogen_bonds_accepted": 0, "angle_from_the_leaving_atom": 88}]}, {"point": "saddle 5", "what": "Between the two ends of its descents, Si2–O5 breaks.", "unstable_mode_per_cm": "67i", "that_mode_mostly_changes": ["Si2–O5"], "free_energy_at_25_C_kJ_per_mol": {"ωB97M-V": -23.3, "PBE0-D3(BJ)": -10.7, "r²SCAN-D4": -24.3, "LC-ωPBE-D3(BJ)": -9.7, "CCSD(T)": -20.2, "ωB97M-V in C-PCM": -18.6}, "energy_without_thermal_terms_by_ωB97M-V_kJ_per_mol": -90.1, "centre": "Si2", "centre's_charge": 2.08, "centre's_neighbours": [{"atoms": "Si2–O5", "group": "OH(Si), which leaves", "length_ang": 3.038, "bond_order": 0.04, "charge": -0.92, "hydrogen_bonds_accepted": 0}, {"atoms": "Si2–F1", "group": "F", "length_ang": 1.624, "bond_order": 0.6, "charge": -0.6, "hydrogen_bonds_accepted": 0, "angle_from_the_leaving_atom": 179}, {"atoms": "Si2–F3", "group": "F", "length_ang": 1.669, "bond_order": 0.55, "charge": -0.63, "hydrogen_bonds_accepted": 0, "angle_from_the_leaving_atom": 86}, {"atoms": "Si2–F4", "group": "F", "length_ang": 1.693, "bond_order": 0.52, "charge": -0.61, "hydrogen_bonds_accepted": 1, "angle_from_the_leaving_atom": 84}, {"atoms": "Si2–F7", "group": "F", "length_ang": 1.642, "bond_order": 0.59, "charge": -0.61, "hydrogen_bonds_accepted": 0, "angle_from_the_leaving_atom": 71}, {"atoms": "Si2–F8", "group": "F", "length_ang": 1.642, "bond_order": 0.58, "charge": -0.6, "hydrogen_bonds_accepted": 0, "angle_from_the_leaving_atom": 72}]}, "the products' complex"], "barrier_at_25_C_kJ_per_mol": {"ωB97M-V": 29.8, "PBE0-D3(BJ)": 39.5, "r²SCAN-D4": 27.6, "LC-ωPBE-D3(BJ)": 33.8, "CCSD(T)": 41.4, "ωB97M-V in C-PCM": 49.2}}, "other_minima": [{"point": "intermediate 5", "what": "an adduct", "molecules": "Si₂H₅O₂F₄⁻ + HF", "free_energy_at_25_C_kJ_per_mol": {"ωB97M-V": -0.3, "PBE0-D3(BJ)": 13.6, "r²SCAN-D4": 1.8, "LC-ωPBE-D3(BJ)": 7.5, "CCSD(T)": 9.6, "ωB97M-V in C-PCM": 0.5}, "energy_without_thermal_terms_by_ωB97M-V_kJ_per_mol": -66.0, "centre": "Si2", "centre's_charge": 1.99, "centre's_neighbours": [{"atoms": "Si2–O5", "group": "OH(Si), which leaves", "length_ang": 2.004, "bond_order": 0.31, "charge": -0.81, "hydrogen_bonds_accepted": 0}, {"atoms": "Si2–F1", "group": "F", "length_ang": 1.69, "bond_order": 0.51, "charge": -0.62, "hydrogen_bonds_accepted": 0, "angle_from_the_leaving_atom": 82}, {"atoms": "Si2–F3", "group": "F", "length_ang": 1.67, "bond_order": 0.55, "charge": -0.63, "hydrogen_bonds_accepted": 0, "angle_from_the_leaving_atom": 177}, {"atoms": "Si2–F4", "group": "F", "length_ang": 1.68, "bond_order": 0.52, "charge": -0.65, "hydrogen_bonds_accepted": 0, "angle_from_the_leaving_atom": 87}, {"atoms": "Si2–F7", "group": "F", "length_ang": 1.688, "bond_order": 0.52, "charge": -0.65, "hydrogen_bonds_accepted": 0, "angle_from_the_leaving_atom": 87}, {"atoms": "Si2–O9", "group": "OH", "length_ang": 1.747, "bond_order": 0.55, "charge": -0.85, "hydrogen_bonds_accepted": 1, "angle_from_the_leaving_atom": 86}]}], "ways_into_side_wells": [{"from": "the reactants' complex", "to": "an adduct", "point": "held point 2", "what": "No lower saddle was found for this part, in which Si2–O9 forms. In its place this is the structure relaxed with Si2–O9 held apart, from which DFT falls to the bonded side when it's let go.", "force_left_on_that_bond_eV_per_ang": 0.04, "free_energy_at_25_C_kJ_per_mol": {"ωB97M-V": 33.3, "PBE0-D3(BJ)": 37.1, "r²SCAN-D4": 30.7, "LC-ωPBE-D3(BJ)": 37.3, "CCSD(T)": 36.6, "ωB97M-V in C-PCM": 36.4}, "energy_without_thermal_terms_by_ωB97M-V_kJ_per_mol": -19.8, "centre": "Si2", "centre's_charge": 2.13, "centre's_neighbours": [{"atoms": "Si2–O5", "group": "O(Si), which leaves", "length_ang": 1.568, "bond_order": 0.81, "charge": -1.02, "hydrogen_bonds_accepted": 0}, {"atoms": "Si2–F1", "group": "F", "length_ang": 1.59, "bond_order": 0.65, "charge": -0.57, "hydrogen_bonds_accepted": 0, "angle_from_the_leaving_atom": 111}, {"atoms": "Si2–F3", "group": "F", "length_ang": 1.584, "bond_order": 0.66, "charge": -0.57, "hydrogen_bonds_accepted": 0, "angle_from_the_leaving_atom": 114}, {"atoms": "Si2–F4", "group": "F", "length_ang": 1.586, "bond_order": 0.66, "charge": -0.57, "hydrogen_bonds_accepted": 0, "angle_from_the_leaving_atom": 113}, {"atoms": "Si2–O9", "group": "OH₂", "length_ang": 3.369, "bond_order": 0, "charge": -0.85, "hydrogen_bonds_accepted": 0, "angle_from_the_leaving_atom": 76}]}, {"from": "an adduct", "to": "an adduct", "point": "saddle 6", "what": "Between the two ends of its descents, H15 moves from O9 to F8.", "unstable_mode_per_cm": "83i", "that_mode_mostly_changes": ["F8–H15", "O9–H15"], "free_energy_at_25_C_kJ_per_mol": {"ωB97M-V": 18.8, "PBE0-D3(BJ)": 20.3, "r²SCAN-D4": 13.1, "LC-ωPBE-D3(BJ)": 19.9, "CCSD(T)": 26.9, "ωB97M-V in C-PCM": 17.7}, "energy_without_thermal_terms_by_ωB97M-V_kJ_per_mol": -36.6, "centre": "Si2", "centre's_charge": 2.03, "centre's_neighbours": [{"atoms": "Si2–O5", "group": "O(Si), which leaves", "length_ang": 1.631, "bond_order": 0.69, "charge": -1.03, "hydrogen_bonds_accepted": 0}, {"atoms": "Si2–F1", "group": "F", "length_ang": 1.659, "bond_order": 0.58, "charge": -0.61, "hydrogen_bonds_accepted": 0, "angle_from_the_leaving_atom": 105}, {"atoms": "Si2–F3", "group": "F", "length_ang": 1.658, "bond_order": 0.56, "charge": -0.62, "hydrogen_bonds_accepted": 0, "angle_from_the_leaving_atom": 104}, {"atoms": "Si2–F4", "group": "F", "length_ang": 1.668, "bond_order": 0.55, "charge": -0.62, "hydrogen_bonds_accepted": 0, "angle_from_the_leaving_atom": 105}, {"atoms": "Si2–O9", "group": "OH₂", "length_ang": 1.779, "bond_order": 0.52, "charge": -0.76, "hydrogen_bonds_accepted": 0, "angle_from_the_leaving_atom": 105}], "other_changing_bonds": [{"atoms": "F8–H15", "length_ang": 1.196, "bond_order": 0.35}, {"atoms": "O9–H15", "length_ang": 1.151, "bond_order": 0.47}], "other_imaginary_modes_counted_as_real_per_cm": ["3i"]}, {"from": "intermediate 2", "to": "intermediate 5", "point": "saddle 7", "what": "Between the two ends of its descents, H13 moves from F8 to O5 and H15 moves from O9 to F8.", "unstable_mode_per_cm": "149i", "that_mode_mostly_changes": ["O9–H15", "F8–H15", "F8–H13"], "free_energy_at_25_C_kJ_per_mol": {"ωB97M-V": 1.6, "PBE0-D3(BJ)": 13.2, "r²SCAN-D4": -3.3, "LC-ωPBE-D3(BJ)": 8.7, "CCSD(T)": 13.5, "ωB97M-V in C-PCM": 3.4}, "energy_without_thermal_terms_by_ωB97M-V_kJ_per_mol": -67.4, "centre": "Si2", "centre's_charge": 2.0, "centre's_neighbours": [{"atoms": "Si2–O5", "group": "OH(Si), which leaves", "length_ang": 2.015, "bond_order": 0.32, "charge": -0.83, "hydrogen_bonds_accepted": 0}, {"atoms": "Si2–F1", "group": "F", "length_ang": 1.67, "bond_order": 0.53, "charge": -0.64, "hydrogen_bonds_accepted": 0, "angle_from_the_leaving_atom": 85}, {"atoms": "Si2–F3", "group": "F", "length_ang": 1.662, "bond_order": 0.55, "charge": -0.63, "hydrogen_bonds_accepted": 0, "angle_from_the_leaving_atom": 179}, {"atoms": "Si2–F4", "group": "F", "length_ang": 1.672, "bond_order": 0.54, "charge": -0.63, "hydrogen_bonds_accepted": 0, "angle_from_the_leaving_atom": 86}, {"atoms": "Si2–F7", "group": "F", "length_ang": 1.685, "bond_order": 0.51, "charge": -0.63, "hydrogen_bonds_accepted": 0, "angle_from_the_leaving_atom": 85}, {"atoms": "Si2–O9", "group": "OH", "length_ang": 1.8, "bond_order": 0.5, "charge": -0.79, "hydrogen_bonds_accepted": 1, "angle_from_the_leaving_atom": 86}], "other_changing_bonds": [{"atoms": "F8–H13", "length_ang": 1.681, "bond_order": 0.1}, {"atoms": "F8–H15", "length_ang": 1.129, "bond_order": 0.42}, {"atoms": "O9–H15", "length_ang": 1.223, "bond_order": 0.41}]}], "net_reaction": {"about": "That bond's reaction with the neutral reagent, between separate molecules in the continuum with no explicit water, each at 1 mol/L but for water, which is pure. Against eight measured equilibria, ωB97M-V's net reactions are 28 kJ/mol (109%) too favourable for the four in which HF replaces a borate's OH, and 6 (47%) off on average for the rest. Against the NBS tables (Wagman et al., J. Phys. Chem. Ref. Data 11, Suppl. 2, 1982), ωB97M-V in SMD hydrates a lone HF 14 kJ/mol (43%) too weakly, and a water 4 kJ/mol (16%) too strongly, which by itself makes the side with HF too high.", "smiles": "F + F[Si](F)(F)O[SiH3] >> F[Si](F)(F)F + O[SiH3]", "free_energy_at_25_C_kJ_per_mol": {"ωB97M-V": -10.3, "PBE0-D3(BJ)": -9.0, "r²SCAN-D4": -14.7, "LC-ωPBE-D3(BJ)": -5.9, "CCSD(T)": -10.4, "ωB97M-V in C-PCM": -7.1}, "energy_without_thermal_terms_by_ωB97M-V_kJ_per_mol": -5.2}, "other_saddles_or_held_points": {"about": "These are the structures' own B3LYP-D4 energies, with no thermal terms, above the separate reactants. None is on the paths above.", "list": [{"between": ["intermediate 4", "intermediate 1"], "is_a_saddle": true, "energy_kJ_per_mol": -40.4, "changing_bonds_ang": ["Si–F 2.26", "F–H 1.04", "O–H 1.35"]}, {"between": ["the products' complex", "intermediate 5"], "is_a_saddle": true, "energy_kJ_per_mol": -25.1, "changing_bonds_ang": ["Si–O 2.60"]}, {"between": ["intermediate 2", "an adduct"], "is_a_saddle": true, "energy_kJ_per_mol": -17.7, "changing_bonds_ang": ["Si–F 2.45", "F–H 1.07", "F–H 1.23"]}, {"between": ["intermediate 2", "an adduct"], "is_a_saddle": true, "energy_kJ_per_mol": -11.8, "changing_bonds_ang": ["Si–F 2.56", "F–H 1.04", "F–H 1.41", "F–H 1.28", "O–H 1.04"]}]}, "starts_in_the_search": 10631, "series": ["Si–OSiH₃, with OH or F on the centre, in which what changes is the number of F groups on the centre", "Si–OSiH₃, with F or OSiH₃ on the centre, in which what changes is the number of OSiH₃ groups on the centre", "SiF₃ bound to another Si through O, in which what changes is the group that leaves", "Si–OSiH₃, with F or CH₃ on the centre, in which what changes is the number of CH₃ groups on the centre", "SiF₃ bound to SiH₃ through a bridge, in which what changes is the bridge", "SiF₃–OSiH₃ with each etchant"], "structures_ang": {"the separate cluster": ["F -0.840 -1.371 2.127", "Si -1.008 -0.107 1.184", "F -0.867 1.173 2.108", "F -2.503 -0.129 0.655", "O 0.038 -0.112 0.014", "Si 1.081 0.096 -1.262", "H 1.416 1.532 -1.351", "H 0.395 -0.367 -2.486", "H 2.287 -0.714 -0.989"], "held point 1": ["F -0.553 -2.848 -0.462", "Si 0.317 -1.630 -0.985", "F 0.930 -2.094 -2.375", "F 1.551 -1.477 -0.003", "O -0.509 -0.303 -1.171", "Si -1.692 0.810 -0.798", "F -0.954 -0.626 1.863", "F 0.743 0.809 2.437", "O 2.158 1.688 0.383", "H -2.011 1.490 -2.073", "H -2.885 0.106 -0.287", "H -1.164 1.783 0.175", "H -0.156 0.049 2.135", "H 1.633 1.340 1.148", "H 2.592 0.906 0.012"], "intermediate 1": ["F -0.570 2.793 -1.303", "Si 0.446 1.688 -0.654", "F 0.595 2.667 0.727", "F 2.053 1.845 -0.913", "O -0.149 0.426 0.258", "Si -0.455 0.274 1.888", "F 0.319 0.761 -2.055", "F 0.970 -3.553 -0.432", "O -0.701 -1.888 -1.115", "H -1.474 1.254 2.329", "H 0.787 0.435 2.678", "H -0.980 -1.099 2.067", "H 0.302 -2.870 -0.718", "H -0.643 -1.716 -2.069", "H -0.499 -1.019 -0.688"], "saddle 1": ["F -0.748 2.026 -1.834", "Si -0.798 0.582 -1.078", "F -1.928 -0.335 -1.848", "F -1.972 1.043 0.020", "O 0.333 0.562 0.189", "Si 1.933 0.074 0.158", "F 0.369 -0.119 -2.082", "F -0.341 1.294 2.494", "O -1.028 -2.065 0.331", "H 2.059 -1.364 -0.161", "H 2.721 0.890 -0.793", "H 2.429 0.313 1.534", "H -1.983 -2.217 0.270", "H -0.142 1.020 1.577", "H -0.904 -1.703 1.222"], "intermediate 2": ["F 0.608 -1.122 -1.452", "Si -0.094 -0.817 0.049", "F -1.586 -1.290 -0.553", "F 1.447 -0.516 0.690", "O -0.400 0.868 -0.234", "Si 0.608 2.149 0.067", "F -0.717 -0.857 1.613", "F -2.538 1.539 -1.285", "O 0.266 -2.758 0.368", "H -0.125 3.362 -0.371", "H 0.919 2.271 1.511", "H 1.869 2.046 -0.705", "H -1.699 1.226 -0.866", "H 1.025 -3.108 -0.130", "H 0.417 -2.992 1.300"], "saddle 2": ["F 0.343 -1.534 1.157", "Si 1.414 -0.306 0.799", "F 0.563 0.684 1.812", "F 2.215 1.051 0.220", "O -0.803 0.629 -0.679", "Si -2.060 1.216 0.234", "F 2.642 -0.851 1.723", "F -0.335 -1.831 -1.965", "O 1.606 -1.039 -0.741", "H -2.441 0.278 1.318", "H -3.249 1.445 -0.627", "H -1.601 2.501 0.801", "H -0.954 -0.155 -1.239", "H 2.161 -0.526 -1.349", "H 0.498 -1.562 -1.465"], "the products' complex": ["F -2.122 -1.354 -1.442", "Si -1.933 -0.032 -0.401", "F -3.268 -0.430 0.530", "F -0.883 -0.950 0.561", "O 1.830 0.554 -0.045", "Si 2.106 -0.357 1.336", "F -2.840 0.916 -1.463", "F -1.552 1.337 0.506", "O -0.384 0.437 -1.477", "H 3.516 -0.153 1.751", "H 1.213 0.054 2.441", "H 1.882 -1.765 0.956", "H 0.471 0.472 -0.955", "H 2.200 1.451 -0.085", "H -0.237 -0.180 -2.213"], "saddle 3": ["F -0.899 -0.710 0.323", "Si 0.108 0.644 0.125", "F 1.208 1.903 0.308", "F -1.096 1.605 0.797", "O -0.315 0.964 -1.486", "Si 0.258 0.446 -2.922", "F 0.606 0.259 2.052", "F 1.387 -0.406 -0.232", "O -0.486 -1.638 2.902", "H 0.163 -1.032 -3.067", "H -0.559 1.068 -3.996", "H 1.678 0.838 -3.135", "H 0.086 -0.640 2.496", "H -1.052 -1.423 3.665", "H -1.088 -1.876 2.171"], "intermediate 3": ["F -1.371 0.623 1.981", "Si -0.839 1.244 0.496", "F -2.328 2.048 0.318", "F -0.138 2.602 1.218", "O 0.598 0.282 0.600", "Si 1.901 0.193 -0.371", "F -0.406 1.769 -1.071", "F -1.684 -0.193 -0.314", "O -0.893 -2.428 -0.186", "H 1.589 -0.377 -1.711", "H 2.567 1.508 -0.579", "H 2.891 -0.713 0.274", "H -1.222 -1.380 -0.238", "H -0.284 -2.531 0.571", "H -0.383 -2.649 -0.989"], "saddle 4": ["F -1.405 0.502 1.901", "Si -0.845 1.197 0.459", "F -2.313 2.043 0.316", "F -0.118 2.492 1.267", "O 0.572 0.195 0.521", "Si 1.920 0.208 -0.392", "F -0.384 1.800 -1.071", "F -1.704 -0.178 -0.434", "O -0.899 -2.379 -0.022", "H 1.680 -0.251 -1.788", "H 2.570 1.546 -0.457", "H 2.894 -0.735 0.221", "H -1.264 -1.367 -0.230", "H -0.120 -2.284 0.561", "H -0.583 -2.787 -0.851"], "intermediate 4": ["F -2.041 0.142 0.924", "Si -1.049 1.321 0.242", "F -2.146 2.569 0.472", "F -0.328 1.588 1.748", "O 0.239 -0.077 -0.043", "Si 1.766 0.110 -0.741", "F 0.117 2.321 -0.481", "F -1.677 0.964 -1.289", "O -0.377 -2.450 0.778", "H 1.635 0.576 -2.135", "H 2.587 1.032 0.066", "H 2.352 -1.250 -0.712", "H -1.265 -2.713 0.485", "H -0.031 -1.007 0.274", "H 0.218 -3.124 0.411"], "saddle 5": ["F -1.032 1.810 -2.912", "Si -0.367 1.203 -1.561", "F 1.198 1.646 -1.936", "F -1.836 0.642 -0.933", "O 0.817 0.064 0.995", "Si 1.687 -1.314 0.729", "F -0.390 2.368 -0.404", "F 0.041 -0.362 -1.840", "O -1.779 -0.050 1.754", "H 2.358 -1.764 1.978", "H 2.725 -0.992 -0.276", "H 0.826 -2.422 0.245", "H -2.053 0.135 0.834", "H -0.090 -0.020 1.388", "H -2.104 -0.945 1.938"], "intermediate 5": ["F 0.113 0.773 -1.847", "Si -0.766 -0.106 -0.702", "F -2.155 -0.173 -1.626", "F -1.214 1.321 0.062", "O 0.952 0.026 0.321", "Si 2.372 0.819 -0.172", "F -0.156 -1.544 -1.343", "F -3.180 -0.307 2.141", "O -1.377 -0.983 0.680", "H 2.877 0.176 -1.398", "H 2.089 2.252 -0.376", "H 3.318 0.629 0.950", "H -2.427 -0.578 1.519", "H 0.902 -0.359 1.212", "H -1.348 -1.945 0.578"], "held point 2": ["F 1.781 0.061 -2.806", "Si 0.496 0.152 -1.873", "F 0.253 1.698 -1.630", "F -0.709 -0.384 -2.755", "O 0.712 -0.669 -0.555", "Si 0.736 -1.572 0.837", "F 1.313 2.345 1.519", "F -0.640 1.139 1.722", "O -2.374 0.576 -0.162", "H 1.536 -0.864 1.853", "H 1.385 -2.857 0.490", "H -0.649 -1.815 1.286", "H 0.414 1.785 1.602", "H -1.719 0.780 0.554", "H -2.535 -0.375 -0.082"], "saddle 6": ["F 2.782 1.041 1.030", "Si 1.539 0.131 0.416", "F 1.144 -0.292 1.970", "F 2.447 -0.065 -0.970", "O 0.395 1.221 0.012", "Si -0.745 1.593 -1.112", "F -2.682 -0.398 1.348", "F -1.167 -2.217 0.945", "O 0.833 -1.446 -0.009", "H -1.334 0.357 -1.681", "H -0.128 2.385 -2.205", "H -1.799 2.399 -0.456", "H -2.059 -1.147 1.183", "H 0.911 -1.723 -0.936", "H -0.138 -1.839 0.465"], "saddle 7": ["F 1.148 -1.178 -1.619", "Si 0.635 -1.219 -0.030", "F 0.894 -2.848 0.174", "F 2.149 -0.768 0.516", "O 0.289 0.753 -0.263", "Si 0.233 1.903 0.982", "F -0.009 -1.006 1.512", "F -1.558 0.366 -2.054", "O -1.030 -1.450 -0.674", "H -1.035 1.783 1.732", "H 1.402 1.666 1.844", "H 0.307 3.225 0.321", "H -0.334 0.889 -1.028", "H -1.701 -1.553 0.019", "H -1.391 -0.562 -1.434"]}, "run_times": ["search by a learned potential (OrbMol-v2) plus a model of solvation, 2 runs (6 to 15 atoms): 59 to 873 s each on 16 vCPUs (AMD EPYC, Intel Xeon).", "convergence of saddles, with the descents to their ends, by B3LYP-D4 in C-PCM water, in PySCF, 14 runs (15 atoms): 136 to 570 s each on 8 vCPUs (AMD EPYC, Intel Xeon).", "relaxation of the lowest candidates by B3LYP-D4 in C-PCM water, in PySCF, 10 runs (15 atoms): 51 to 533 s each on 8 vCPUs (AMD EPYC, Intel Xeon).", "vibrations by B3LYP-D4 in C-PCM water, in PySCF, 16 runs (15 atoms): 110 to 263 s each on 16 vCPUs (AMD EPYC, Intel Xeon).", "def2-TZVPD single points in PySCF, in four functionals in SMD water, and in ωB97M-V also in C-PCM and a vacuum, 25 runs (2 to 15 atoms): 11 to 400 s each on 4 vCPUs (AMD EPYC, Intel Xeon).", "search by a learned potential (OrbMol-v2) plus a model of solvation, 5 runs (2 to 9 atoms): 11 to 308 s each on 4 vCPUs (AMD EPYC, Intel Xeon).", "relaxation of the lowest candidates by B3LYP-D4 in C-PCM water, in PySCF, 7 runs (2 to 9 atoms): 12 to 142 s each on 4 vCPUs (AMD EPYC, Intel Xeon).", "vibrations by B3LYP-D4 in C-PCM water, in PySCF, 7 runs (2 to 9 atoms): 7 to 130 s each on 4 vCPUs (AMD EPYC)."]}